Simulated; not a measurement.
{"material": "amorphous Zn₀.₉Y₀.₁O₀.₆₄N₀.₂₇ on GaN", "family": "amorphous insulators on GaN and silicon carbide", "design": {"channel": "GaN", "host": "Zn", "guest": "Y", "share": 0.1, "nitrogen": 0.3}, "what": "one periodic stack of amorphous Zn₀.₉Y₀.₁O₀.₆₄N₀.₂₇ and GaN(0001), with two interfaces", "formula": "Ga120Y8Zn71H18N144O56", "method": "Quenched from the melt with the learned potential PET-MAD, and partly relaxed in r²SCAN with the channel's inner planes held. The barriers use this stack's line-up, HSE06 edges for the channel, and dielectric-dependent PBE0 edges for the vibrating glass. The channel is two mirrored halves, whose backs are capped with hydrogen and face each other across a gap.", "check_against_measurements": {"summary": "Barriers for holes were compared with 18 photoemission values from three groups, mostly of simple oxides on GaN. A change of insulator within one group's values was 0.63 eV off, against 1.03 eV for predicting no change, but among the metal oxides alone it was hardly better than predicting no change. Barriers for electrons failed the same check (1.6 eV off, no better than no change), and oxynitrides, the interface's own dipole and the other properties are unchecked.", "properties": {"barrier for holes": {"bar": "missed, with an error in a change of 0.63 eV, where 0.5 was allowed and predicting no change gives 1.03", "least_change_taken_as_resolved": "0.65 eV"}}, "failed": {"barrier for electrons": "an error in a change of 1.63 eV, against a bar of 0.50 and 1.60 for predicting no change"}}, "known_limit": "Against 12 measured cases on GaN and SiC, ten of this method's conduction edges were within about 0.8 eV, as often high as low. MgO's was about 3 eV too low, and that of an oxide of Al and Ti 1.5 eV too high. So a change in the barrier for electrons between insulators was no better than predicting none.", "caveats": ["By our own rule, a cell is partly crystallised if its cations' strongest Bragg peak is over half a perfect crystal's. Glassy ones have 0.15 to 0.4 of it, and some lie between.", "The hybrid's gaps of these glasses can miss those of real films by about 2 eV either way. Silica's is 9.9 eV against a measured 8.9 (Afanas'ev and Stesmans, 2000), and MgO's barriers on GaN are 2.3 eV for holes and 0.1 for electrons, against a measured 1.2 and 2.8 (Supardan and colleagues, 2019)."], "against_photoemission": "This very pair wasn't compared. In the check's ZnO on GaN, the barrier for holes is 0.71 eV below one group's measured value. Nitrogen moves the valence edge, and this design may miss by another amount.", "quench_ps": 14.4, "partly_crystallised": false, "strongest_bragg_peak_of_the_cations": 0.297, "barriers_ev": {"electrons": -1.026, "holes": 0.121}, "r2scan_gap_at_one_k_point_ev": 0.897, "largest_force_left_ev_angstrom": 0.06, "structure_from_learned_potential": {"lattice_angstrom": [[9.567, 5.524, 0.0], [-9.567, 5.524, 0.0], [0.0, 0.0, 51.3]], "sites_fractional": [["Ga", 0.998, 0.4993, 0.5464], ["Ga", 0.1659, 0.835, 0.5453], ["Ga", 0.0009, 0.004, 0.5469], ["Ga", 0.1654, 0.3339, 0.5467], ["Ga", 0.3356, 0.6694, 0.5458], ["Ga", 0.33, 0.1615, 0.5494], ["Ga", 0.5029, 0.5023, 0.5488], ["Ga", 0.67, 0.8352, 0.5472], ["Ga", 0.4952, 0.0002, 0.5462], ["Ga", 0.667, 0.3367, 0.5466], ["Ga", 0.8338, 0.6689, 0.5484], ["Ga", 0.8339, 0.1674, 0.5486], ["N", 0.1665, 0.6661, 0.5344], ["N", 0.3318, 0.0005, 0.5336], ["N", 0.1681, 0.169, 0.5348], ["N", 0.3341, 0.5009, 0.535], ["N", 0.5024, 0.836, 0.5347], ["N", 0.4977, 0.3325, 0.5353], ["N", 0.6665, 0.6676, 0.5347], ["N", 0.8338, 0.0023, 0.5346], ["N", 0.6659, 0.1677, 0.5351], ["N", 0.8331, 0.5015, 0.5345], ["N", 0.999, 0.8361, 0.5343], ["N", 0.9991, 0.3333, 0.5346], ["Ga", 0.1665, 0.6664, 0.4961], ["Ga", 0.3333, 0.0009, 0.496], ["Ga", 0.1674, 0.1668, 0.4967], ["Ga", 0.3339, 0.4997, 0.4966], ["Ga", 0.5009, 0.8339, 0.4963], ["Ga", 0.4992, 0.3331, 0.497], ["Ga", 0.6665, 0.6664, 0.4968], ["Ga", 0.8335, 0.0004, 0.4966], ["Ga", 0.6671, 0.1671, 0.4967], ["Ga", 0.8331, 0.5005, 0.4964], ["Ga", 0.9992, 0.8335, 0.4964], ["Ga", 0.9997, 0.3329, 0.4965], ["N", 0.0, 0.5, 0.4838], ["N", 0.1667, 0.8333, 0.4838], ["N", 0.0, 0.0, 0.4838], ["N", 0.1667, 0.3333, 0.4838], ["N", 0.3333, 0.6667, 0.4838], ["N", 0.3333, 0.1667, 0.4838], ["N", 0.5, 0.5, 0.4838], ["N", 0.6667, 0.8333, 0.4838], ["N", 0.5, 0.0, 0.4838], ["N", 0.6667, 0.3333, 0.4838], ["N", 0.8333, 0.6667, 0.4838], ["N", 0.8333, 0.1667, 0.4838], ["Ga", 0.0, 0.5, 0.4457], ["Ga", 0.1667, 0.8333, 0.4457], ["Ga", 0.0, 0.0, 0.4457], ["Ga", 0.1667, 0.3333, 0.4457], ["Ga", 0.3333, 0.6667, 0.4457], ["Ga", 0.3333, 0.1667, 0.4457], ["Ga", 0.5, 0.5, 0.4457], ["Ga", 0.6667, 0.8333, 0.4457], ["Ga", 0.5, 0.0, 0.4457], ["Ga", 0.6667, 0.3333, 0.4457], ["Ga", 0.8333, 0.6667, 0.4457], ["Ga", 0.8333, 0.1667, 0.4457], ["N", 0.1667, 0.6667, 0.4332], ["N", 0.3333, 1.0, 0.4332], ["N", 0.1667, 0.1667, 0.4332], ["N", 0.3333, 0.5, 0.4332], ["N", 0.5, 0.8333, 0.4332], ["N", 0.5, 0.3333, 0.4332], ["N", 0.6667, 0.6667, 0.4332], ["N", 0.8333, 1.0, 0.4332], ["N", 0.6667, 0.1667, 0.4332], ["N", 0.8333, 0.5, 0.4332], ["N", 0.0, 0.8333, 0.4332], ["N", 1.0, 0.3333, 0.4332], ["Ga", 0.1667, 0.6667, 0.3951], ["Ga", 0.3333, 1.0, 0.3951], ["Ga", 0.1667, 0.1667, 0.3951], ["Ga", 0.3333, 0.5, 0.3951], ["Ga", 0.5, 0.8333, 0.3951], ["Ga", 0.5, 0.3333, 0.3951], ["Ga", 0.6667, 0.6667, 0.3951], ["Ga", 0.8333, 1.0, 0.3951], ["Ga", 0.6667, 0.1667, 0.3951], ["Ga", 0.8333, 0.5, 0.3951], ["Ga", 0.0, 0.8333, 0.3951], ["Ga", 1.0, 0.3333, 0.3951], ["N", 0.0, 0.5, 0.3826], ["N", 0.1667, 0.8333, 0.3826], ["N", 0.0, 0.0, 0.3826], ["N", 0.1667, 0.3333, 0.3826], ["N", 0.3333, 0.6667, 0.3826], ["N", 0.3333, 0.1667, 0.3826], ["N", 0.5, 0.5, 0.3826], ["N", 0.6667, 0.8333, 0.3826], ["N", 0.5, 0.0, 0.3826], ["N", 0.6667, 0.3333, 0.3826], ["N", 0.8333, 0.6667, 0.3826], ["N", 0.8333, 0.1667, 0.3826], ["Ga", 0.0, 0.5, 0.3444], ["Ga", 0.1667, 0.8333, 0.3444], ["Ga", 0.0, 0.0, 0.3444], ["Ga", 0.1667, 0.3333, 0.3444], ["Ga", 0.3333, 0.6667, 0.3444], ["Ga", 0.3333, 0.1667, 0.3444], ["Ga", 0.5, 0.5, 0.3444], ["Ga", 0.6667, 0.8333, 0.3444], ["Ga", 0.5, 0.0, 0.3444], ["Ga", 0.6667, 0.3333, 0.3444], ["Ga", 0.8333, 0.6667, 0.3444], ["Ga", 0.8333, 0.1667, 0.3444], ["N", 0.1667, 0.6667, 0.3319], ["N", 0.3333, 1.0, 0.3319], ["N", 0.1667, 0.1667, 0.3319], ["N", 0.3333, 0.5, 0.3319], ["N", 0.5, 0.8333, 0.3319], ["N", 0.5, 0.3333, 0.3319], ["N", 0.6667, 0.6667, 0.3319], ["N", 0.8333, 1.0, 0.3319], ["N", 0.6667, 0.1667, 0.3319], ["N", 0.8333, 0.5, 0.3319], ["N", 0.0, 0.8333, 0.3319], ["N", 1.0, 0.3333, 0.3319], ["H", 0.3333, 1.0, 0.3121], ["H", 0.1667, 0.1667, 0.3121], ["H", 0.3333, 0.5, 0.3121], ["H", 0.5, 0.8333, 0.3121], ["H", 0.6667, 0.6667, 0.3121], ["H", 0.6667, 0.1667, 0.3121], ["H", 0.8333, 0.5, 0.3121], ["H", 0.0, 0.8333, 0.3121], ["H", 1.0, 0.3333, 0.3121], ["Ga", 0.9999, 0.5016, 0.0001], ["Ga", 0.1714, 0.8378, 0.9993], ["Ga", 0.9985, 0.0002, 0.0014], ["Ga", 0.1648, 0.3335, 0.0011], ["Ga", 0.3384, 0.6695, 0.9989], ["Ga", 0.3334, 0.1696, 0.0], ["Ga", 0.4977, 0.4994, 0.9997], ["Ga", 0.6684, 0.8357, 0.0018], ["Ga", 0.503, 0.0042, 0.0009], ["Ga", 0.6678, 0.3347, 0.9972], ["Ga", 0.8306, 0.6658, 0.002], ["Ga", 0.8326, 0.1655, 0.9987], ["N", 0.1687, 0.6686, 0.0119], ["N", 0.3348, 0.004, 0.0125], ["N", 0.1663, 0.1669, 0.0127], ["N", 0.3327, 0.5005, 0.0124], ["N", 0.501, 0.8359, 0.013], ["N", 0.501, 0.3346, 0.0118], ["N", 0.6634, 0.6653, 0.013], ["N", 0.8345, 0.0028, 0.0131], ["N", 0.6702, 0.1708, 0.0121], ["N", 0.8331, 0.4997, 0.0124], ["N", 0.0012, 0.8336, 0.0126], ["N", 0.9975, 0.3335, 0.0121], ["Ga", 0.1672, 0.667, 0.0502], ["Ga", 0.3334, 0.0004, 0.0506], ["Ga", 0.1672, 0.1668, 0.0508], ["Ga", 0.3337, 0.5006, 0.0505], ["Ga", 0.4996, 0.8334, 0.0508], ["Ga", 0.5009, 0.3336, 0.0501], ["Ga", 0.6658, 0.6661, 0.051], ["Ga", 0.8336, 0.001, 0.0509], ["Ga", 0.6677, 0.1679, 0.0501], ["Ga", 0.8329, 0.499, 0.0505], ["Ga", 0.0008, 0.8334, 0.0507], ["Ga", 0.9992, 0.3331, 0.0504], ["N", 0.0, 0.5, 0.0631], ["N", 0.1667, 0.8333, 0.0631], ["N", 0.0, 0.0, 0.0631], ["N", 0.1667, 0.3333, 0.0631], ["N", 0.3333, 0.6667, 0.0631], ["N", 0.3333, 0.1667, 0.0631], ["N", 0.5, 0.5, 0.0631], ["N", 0.6667, 0.8333, 0.0631], ["N", 0.5, 0.0, 0.0631], ["N", 0.6667, 0.3333, 0.0631], ["N", 0.8333, 0.6667, 0.0631], ["N", 0.8333, 0.1667, 0.0631], ["Ga", 0.0, 0.5, 0.1013], ["Ga", 0.1667, 0.8333, 0.1013], ["Ga", 0.0, 0.0, 0.1013], ["Ga", 0.1667, 0.3333, 0.1013], ["Ga", 0.3333, 0.6667, 0.1013], ["Ga", 0.3333, 0.1667, 0.1013], ["Ga", 0.5, 0.5, 0.1013], ["Ga", 0.6667, 0.8333, 0.1013], ["Ga", 0.5, 0.0, 0.1013], ["Ga", 0.6667, 0.3333, 0.1013], ["Ga", 0.8333, 0.6667, 0.1013], ["Ga", 0.8333, 0.1667, 0.1013], ["N", 0.1667, 0.6667, 0.1137], ["N", 0.3333, 1.0, 0.1137], ["N", 0.1667, 0.1667, 0.1137], ["N", 0.3333, 0.5, 0.1137], ["N", 0.5, 0.8333, 0.1137], ["N", 0.5, 0.3333, 0.1137], ["N", 0.6667, 0.6667, 0.1137], ["N", 0.8333, 1.0, 0.1137], ["N", 0.6667, 0.1667, 0.1137], ["N", 0.8333, 0.5, 0.1137], ["N", 0.0, 0.8333, 0.1137], ["N", 1.0, 0.3333, 0.1137], ["Ga", 0.1667, 0.6667, 0.1519], ["Ga", 0.3333, 1.0, 0.1519], ["Ga", 0.1667, 0.1667, 0.1519], ["Ga", 0.3333, 0.5, 0.1519], ["Ga", 0.5, 0.8333, 0.1519], ["Ga", 0.5, 0.3333, 0.1519], ["Ga", 0.6667, 0.6667, 0.1519], ["Ga", 0.8333, 1.0, 0.1519], ["Ga", 0.6667, 0.1667, 0.1519], ["Ga", 0.8333, 0.5, 0.1519], ["Ga", 0.0, 0.8333, 0.1519], ["Ga", 1.0, 0.3333, 0.1519], ["N", 0.0, 0.5, 0.1644], ["N", 0.1667, 0.8333, 0.1644], ["N", 0.0, 0.0, 0.1644], ["N", 0.1667, 0.3333, 0.1644], ["N", 0.3333, 0.6667, 0.1644], ["N", 0.3333, 0.1667, 0.1644], ["N", 0.5, 0.5, 0.1644], ["N", 0.6667, 0.8333, 0.1644], ["N", 0.5, 0.0, 0.1644], ["N", 0.6667, 0.3333, 0.1644], ["N", 0.8333, 0.6667, 0.1644], ["N", 0.8333, 0.1667, 0.1644], ["Ga", 0.0, 0.5, 0.2025], ["Ga", 0.1667, 0.8333, 0.2025], ["Ga", 0.0, 0.0, 0.2025], ["Ga", 0.1667, 0.3333, 0.2025], ["Ga", 0.3333, 0.6667, 0.2025], ["Ga", 0.3333, 0.1667, 0.2025], ["Ga", 0.5, 0.5, 0.2025], ["Ga", 0.6667, 0.8333, 0.2025], ["Ga", 0.5, 0.0, 0.2025], ["Ga", 0.6667, 0.3333, 0.2025], ["Ga", 0.8333, 0.6667, 0.2025], ["Ga", 0.8333, 0.1667, 0.2025], ["N", 0.1667, 0.6667, 0.215], ["N", 0.3333, 1.0, 0.215], ["N", 0.1667, 0.1667, 0.215], ["N", 0.3333, 0.5, 0.215], ["N", 0.5, 0.8333, 0.215], ["N", 0.5, 0.3333, 0.215], ["N", 0.6667, 0.6667, 0.215], ["N", 0.8333, 1.0, 0.215], ["N", 0.6667, 0.1667, 0.215], ["N", 0.8333, 0.5, 0.215], ["N", 0.0, 0.8333, 0.215], ["N", 1.0, 0.3333, 0.215], ["H", 0.3333, 1.0, 0.2349], ["H", 0.1667, 0.1667, 0.2349], ["H", 0.3333, 0.5, 0.2349], ["H", 0.5, 0.8333, 0.2349], ["H", 0.6667, 0.6667, 0.2349], ["H", 0.6667, 0.1667, 0.2349], ["H", 0.8333, 0.5, 0.2349], ["H", 0.0, 0.8333, 0.2349], ["H", 1.0, 0.3333, 0.2349], ["Zn", 0.8882, 0.2012, 0.658], ["O", 0.2608, 0.2446, 0.8056], ["N", 0.0465, 0.2619, 0.6869], ["Zn", 0.3836, 0.2419, 0.6586], ["Zn", 0.0521, 0.5604, 0.6474], ["Zn", 0.3195, 0.0895, 0.7153], ["O", 0.4458, 0.1294, 0.6412], ["Zn", 0.8286, 0.5107, 0.9472], ["O", 0.6489, 0.7978, 0.6826], ["O", 0.0056, 0.0151, 0.5839], ["N", 0.8312, 0.1695, 0.5859], ["Zn", 0.7311, 0.4434, 0.8118], ["O", 0.067, 0.892, 0.6314], ["Y", 0.3103, 0.9715, 0.613], ["Zn", 0.4575, 0.5632, 0.7377], ["O", 0.7002, 0.6996, 0.6378], ["Zn", 0.6646, 0.5445, 0.9058], ["N", 0.6685, 0.0112, 0.7902], ["Zn", 0.2204, 0.2642, 0.7667], ["Zn", 0.1823, 0.6798, 0.9541], ["O", 0.5126, 0.1899, 0.791], ["N", 0.8546, 0.5793, 0.9106], ["O", 0.4582, 0.1101, 0.9186], ["Y", 0.3166, 0.0709, 0.8141], ["Zn", 0.3138, 0.4987, 0.9471], ["O", 0.166, 0.8309, 0.5814], ["O", 0.6775, 0.8404, 0.9658], ["Y", 0.9343, 0.3741, 0.705], ["N", 0.7125, 0.7434, 0.9126], ["O", 0.4864, 0.9984, 0.5831], ["Zn", 0.7309, 0.3992, 0.6641], ["Zn", 0.6552, 0.67, 0.9489], ["O", 0.3469, 0.4411, 0.8584], ["Zn", 0.8343, 0.5106, 0.5994], ["Zn", 0.1379, 0.2017, 0.709], ["O", 0.2375, 0.892, 0.7262], ["N", 0.1764, 0.8456, 0.9612], ["O", 0.7838, 0.3175, 0.8271], ["Zn", 0.9902, 0.3311, 0.6002], ["N", 0.5859, 0.4766, 0.8216], ["O", 0.7704, 0.9269, 0.7393], ["Zn", 0.3394, 0.0083, 0.9478], ["Zn", 0.1569, 0.9419, 0.7554], ["Zn", 0.3383, 0.5038, 0.5939], ["N", 0.3473, 0.674, 0.9616], ["O", 0.6752, 0.8411, 0.5842], ["O", 0.5558, 0.4121, 0.6713], ["O", 0.6362, 0.9601, 0.9213], ["Zn", 0.9584, 0.9902, 0.7395], ["Zn", 0.3923, 0.8529, 0.8561], ["Zn", 0.9416, 0.7395, 0.7838], ["Zn", 0.5894, 0.2279, 0.7572], ["Zn", 0.3754, 0.723, 0.6432], ["O", 0.4883, 0.3771, 0.9073], ["Zn", 0.5802, 0.7916, 0.8985], ["Zn", 0.0015, 0.825, 0.9553], ["O", 0.9917, 0.9055, 0.8733], ["N", 0.3262, 0.1475, 0.5864], ["Zn", 0.1639, 0.6643, 0.5951], ["O", 0.5081, 0.2333, 0.7233], ["O", 0.003, 0.5065, 0.9628], ["Zn", 0.6825, 0.8695, 0.6468], ["O", 0.7814, 0.7688, 0.7894], ["O", 0.0214, 0.3734, 0.6371], ["O", 0.8385, 0.1585, 0.962], ["Zn", 0.6346, 0.1666, 0.708], ["Zn", 0.0452, 0.2744, 0.8945], ["N", 0.3643, 0.9047, 0.8246], ["Zn", 0.6724, 0.6644, 0.5992], ["N", 0.3506, 0.5527, 0.6583], ["O", 0.3416, 0.6761, 0.5832], ["N", 0.4131, 0.7406, 0.8797], ["O", 0.2397, 0.1275, 0.6863], ["Zn", 0.9063, 0.0007, 0.8544], ["Zn", 0.3443, 0.4151, 0.8967], ["O", 0.9361, 0.8053, 0.6828], ["Zn", 0.3085, 0.5722, 0.7954], ["O", 0.3207, 0.7469, 0.7732], ["O", 0.1559, 0.3257, 0.9648], ["Zn", 0.4431, 0.4303, 0.7954], ["Y", 0.6669, 0.1675, 0.9355], ["Zn", 0.2172, 0.568, 0.7506], ["O", 0.0426, 0.5335, 0.7383], ["Zn", 0.1955, 0.2572, 0.8405], ["O", 0.36, 0.6614, 0.7226], ["Zn", 0.1589, 0.1655, 0.9481], ["N", 0.5325, 0.9027, 0.6354], ["O", 0.2129, 0.2213, 0.6377], ["Y", 0.0194, 0.7024, 0.71], ["Zn", 0.6162, 0.4321, 0.71], ["Zn", 0.7243, 0.0698, 0.7546], ["O", 0.0579, 0.5092, 0.8721], ["O", 0.6676, 0.3376, 0.5846], ["O", 0.3272, 0.176, 0.9629], ["Zn", 0.4134, 0.1751, 0.8901], ["O", 0.9946, 0.9936, 0.9647], ["Zn", 0.141, 0.0838, 0.8819], ["Zn", 0.1814, 0.181, 0.5994], ["Zn", 0.6612, 0.1632, 0.5924], ["N", 0.6328, 0.5985, 0.7263], ["N", 0.7707, 0.2585, 0.7422], ["O", 0.1391, 0.8853, 0.7919], ["Zn", 0.6675, 0.1601, 0.8072], ["Zn", 0.235, 0.5889, 0.8907], ["O", 0.1632, 0.3408, 0.5842], ["O", 0.4918, 0.5001, 0.9625], ["Zn", 0.4841, 0.3244, 0.5936], ["Zn", 0.8424, 0.0148, 0.6003], ["Zn", 0.8985, 0.7572, 0.8955], ["Zn", 0.1816, 0.3664, 0.6552], ["O", 0.7501, 0.858, 0.8385], ["Zn", 0.516, 0.8494, 0.5982], ["N", 0.8384, 0.6726, 0.585], ["Zn", 0.4618, 0.3562, 0.8475], ["O", 0.8716, 0.0338, 0.6399], ["O", 0.5074, 0.011, 0.9649], ["Zn", 0.7608, 0.9232, 0.8031], ["O", 0.2085, 0.7238, 0.6308], ["O", 0.8205, 0.4997, 0.7009], ["N", 0.3191, 0.1643, 0.8588], ["N", 0.154, 0.1172, 0.7424], ["O", 0.48, 0.6854, 0.815], ["O", 0.9984, 0.5, 0.5834], ["N", 0.0193, 0.2024, 0.8573], ["O", 0.5537, 0.9846, 0.7268], ["Y", 0.8356, 0.9837, 0.9356], ["Zn", 0.2799, 0.5947, 0.6889], ["Zn", 0.9197, 0.4653, 0.8976], ["Zn", 0.4233, 0.6349, 0.85], ["O", 0.8639, 0.5351, 0.6388], ["Zn", 0.6639, 0.6758, 0.8226], ["O", 0.8796, 0.5458, 0.7878], ["Zn", 0.5078, 0.8437, 0.9502], ["O", 0.9536, 0.7963, 0.7447], ["Zn", 0.7516, 0.7195, 0.698], ["Y", 0.0531, 0.0305, 0.6588], ["Zn", 0.5331, 0.5702, 0.6583], ["Zn", 0.9994, 0.84, 0.5954], ["Zn", 0.7385, 0.7282, 0.7529], ["O", 0.0976, 0.5846, 0.6856], ["Zn", 0.2034, 0.7492, 0.8047], ["Zn", 0.5825, 0.0792, 0.6519], ["O", 0.8247, 0.6728, 0.9654], ["Zn", 0.8867, 0.7206, 0.6452], ["N", 0.5036, 0.503, 0.5867], ["Zn", 0.6243, 0.8825, 0.7104], ["N", 0.7312, 0.2212, 0.6742], ["O", 0.886, 0.2872, 0.9136], ["N", 0.2054, 0.4386, 0.9139], ["O", 0.1514, 0.5544, 0.8138], ["Y", 0.9982, 0.3878, 0.8379], ["Zn", 0.8768, 0.4335, 0.7604], ["N", 0.3332, 0.4653, 0.7671], ["Zn", 0.4841, 0.8654, 0.8008], ["Zn", 0.5029, 0.3343, 0.9469], ["Zn", 0.0032, 0.341, 0.9466], ["Zn", 0.3728, 0.8402, 0.7385], ["N", 0.6706, 0.3405, 0.9604], ["O", 0.0608, 0.1139, 0.9148]]}, "structure_after_r2scan": {"lattice_angstrom": [[9.567, 5.524, 0.0], [-9.567, 5.524, 0.0], [0.0, 0.0, 51.3]], "sites_fractional": [["Ga", 0.9983, 0.4978, 0.5464], ["Ga", 0.1661, 0.8336, 0.5454], ["Ga", 0.0009, 0.0024, 0.5469], ["Ga", 0.1658, 0.3327, 0.5469], ["Ga", 0.3355, 0.6677, 0.546], ["Ga", 0.3304, 0.1605, 0.5492], ["Ga", 0.5022, 0.5006, 0.5488], ["Ga", 0.6699, 0.8334, 0.5471], ["Ga", 0.4951, 0.9985, 0.5464], ["Ga", 0.6671, 0.3349, 0.5467], ["Ga", 0.8341, 0.6671, 0.5483], ["Ga", 0.8334, 0.1655, 0.5486], ["N", 0.1667, 0.6649, 0.5344], ["N", 0.3321, 0.999, 0.5336], ["N", 0.168, 0.1678, 0.5348], ["N", 0.3341, 0.4997, 0.5349], ["N", 0.5022, 0.8345, 0.5347], ["N", 0.4984, 0.3315, 0.5353], ["N", 0.6666, 0.6661, 0.5347], ["N", 0.8339, 0.0007, 0.5346], ["N", 0.6655, 0.166, 0.5351], ["N", 0.8334, 0.4997, 0.5344], ["N", 0.9995, 0.835, 0.5343], ["N", 0.9992, 0.3318, 0.5346], ["Ga", 0.1666, 0.6664, 0.4962], ["Ga", 0.3334, 0.0007, 0.4961], ["Ga", 0.1673, 0.1668, 0.4967], ["Ga", 0.3339, 0.4996, 0.4967], ["Ga", 0.5008, 0.8338, 0.4964], ["Ga", 0.4993, 0.333, 0.4971], ["Ga", 0.6666, 0.6663, 0.4968], ["Ga", 0.8335, 0.0003, 0.4966], ["Ga", 0.6669, 0.1669, 0.4968], ["Ga", 0.8331, 0.5003, 0.4964], ["Ga", 0.9993, 0.8335, 0.4964], ["Ga", 0.9998, 0.3328, 0.4965], ["N", 0.0, 0.5, 0.4838], ["N", 0.1667, 0.8333, 0.4838], ["N", 0.0, 0.0, 0.4838], ["N", 0.1667, 0.3333, 0.4838], ["N", 0.3333, 0.6667, 0.4838], ["N", 0.3333, 0.1667, 0.4838], ["N", 0.5, 0.5, 0.4838], ["N", 0.6667, 0.8333, 0.4838], ["N", 0.5, 0.0, 0.4838], ["N", 0.6667, 0.3333, 0.4838], ["N", 0.8333, 0.6667, 0.4838], ["N", 0.8333, 0.1667, 0.4838], ["Ga", 0.0, 0.5, 0.4457], ["Ga", 0.1667, 0.8333, 0.4457], ["Ga", 0.0, 0.0, 0.4457], ["Ga", 0.1667, 0.3333, 0.4457], ["Ga", 0.3333, 0.6667, 0.4457], ["Ga", 0.3333, 0.1667, 0.4457], ["Ga", 0.5, 0.5, 0.4457], ["Ga", 0.6667, 0.8333, 0.4457], ["Ga", 0.5, 0.0, 0.4457], ["Ga", 0.6667, 0.3333, 0.4457], ["Ga", 0.8333, 0.6667, 0.4457], ["Ga", 0.8333, 0.1667, 0.4457], ["N", 0.1667, 0.6667, 0.4332], ["N", 0.3333, 1.0, 0.4332], ["N", 0.1667, 0.1667, 0.4332], ["N", 0.3333, 0.5, 0.4332], ["N", 0.5, 0.8333, 0.4332], ["N", 0.5, 0.3333, 0.4332], ["N", 0.6667, 0.6667, 0.4332], ["N", 0.8333, 1.0, 0.4332], ["N", 0.6667, 0.1667, 0.4332], ["N", 0.8333, 0.5, 0.4332], ["N", 0.0, 0.8333, 0.4332], ["N", 1.0, 0.3333, 0.4332], ["Ga", 0.1667, 0.6667, 0.3951], ["Ga", 0.3333, 1.0, 0.3951], ["Ga", 0.1667, 0.1667, 0.3951], ["Ga", 0.3333, 0.5, 0.3951], ["Ga", 0.5, 0.8333, 0.3951], ["Ga", 0.5, 0.3333, 0.3951], ["Ga", 0.6667, 0.6667, 0.3951], ["Ga", 0.8333, 1.0, 0.3951], ["Ga", 0.6667, 0.1667, 0.3951], ["Ga", 0.8333, 0.5, 0.3951], ["Ga", 0.0, 0.8333, 0.3951], ["Ga", 1.0, 0.3333, 0.3951], ["N", 0.0, 0.5, 0.3826], ["N", 0.1667, 0.8333, 0.3826], ["N", 0.0, 0.0, 0.3826], ["N", 0.1667, 0.3333, 0.3826], ["N", 0.3333, 0.6667, 0.3826], ["N", 0.3333, 0.1667, 0.3826], ["N", 0.5, 0.5, 0.3826], ["N", 0.6667, 0.8333, 0.3826], ["N", 0.5, 0.0, 0.3826], ["N", 0.6667, 0.3333, 0.3826], ["N", 0.8333, 0.6667, 0.3826], ["N", 0.8333, 0.1667, 0.3826], ["Ga", 0.0, 0.5, 0.3444], ["Ga", 0.1667, 0.8333, 0.3444], ["Ga", 0.0, 0.0, 0.3444], ["Ga", 0.1667, 0.3333, 0.3444], ["Ga", 0.3333, 0.6667, 0.3444], ["Ga", 0.3333, 0.1667, 0.3444], ["Ga", 0.5, 0.5, 0.3444], ["Ga", 0.6667, 0.8333, 0.3444], ["Ga", 0.5, 0.0, 0.3444], ["Ga", 0.6667, 0.3333, 0.3444], ["Ga", 0.8333, 0.6667, 0.3444], ["Ga", 0.8333, 0.1667, 0.3444], ["N", 0.1667, 0.6667, 0.3319], ["N", 0.3333, 1.0, 0.3319], ["N", 0.1667, 0.1667, 0.3319], ["N", 0.3333, 0.5, 0.3319], ["N", 0.5, 0.8333, 0.3319], ["N", 0.5, 0.3333, 0.3319], ["N", 0.6667, 0.6667, 0.3319], ["N", 0.8333, 1.0, 0.3319], ["N", 0.6667, 0.1667, 0.3319], ["N", 0.8333, 0.5, 0.3319], ["N", 0.0, 0.8333, 0.3319], ["N", 1.0, 0.3333, 0.3319], ["H", 0.3333, 1.0, 0.3121], ["H", 0.1667, 0.1667, 0.3121], ["H", 0.3333, 0.5, 0.3121], ["H", 0.5, 0.8333, 0.3121], ["H", 0.6667, 0.6667, 0.3121], ["H", 0.6667, 0.1667, 0.3121], ["H", 0.8333, 0.5, 0.3121], ["H", 0.0, 0.8333, 0.3121], ["H", 1.0, 0.3333, 0.3121], ["Ga", 0.9994, 0.4996, 0.9997], ["Ga", 0.171, 0.8364, 0.9989], ["Ga", 0.9979, 0.9986, 0.0012], ["Ga", 0.1644, 0.3318, 0.001], ["Ga", 0.3383, 0.6683, 0.9986], ["Ga", 0.3328, 0.168, 0.9998], ["Ga", 0.4972, 0.4982, 0.9995], ["Ga", 0.6684, 0.8347, 0.0016], ["Ga", 0.5031, 0.0031, 0.0007], ["Ga", 0.6672, 0.3333, 0.9971], ["Ga", 0.8304, 0.6644, 0.0017], ["Ga", 0.8329, 0.1648, 0.9983], ["N", 0.1684, 0.6673, 0.0117], ["N", 0.3347, 0.0026, 0.0123], ["N", 0.1659, 0.1652, 0.0127], ["N", 0.3325, 0.4994, 0.0123], ["N", 0.5011, 0.8348, 0.0128], ["N", 0.5004, 0.3334, 0.0117], ["N", 0.6634, 0.6643, 0.0128], ["N", 0.8344, 0.002, 0.013], ["N", 0.6703, 0.1697, 0.012], ["N", 0.8331, 0.4985, 0.0122], ["N", 0.001, 0.8323, 0.0124], ["N", 0.9975, 0.3324, 0.012], ["Ga", 0.1671, 0.6668, 0.05], ["Ga", 0.3334, 0.0004, 0.0504], ["Ga", 0.167, 0.1666, 0.0507], ["Ga", 0.3336, 0.5005, 0.0504], ["Ga", 0.4996, 0.8334, 0.0506], ["Ga", 0.5007, 0.3335, 0.05], ["Ga", 0.6657, 0.666, 0.0509], ["Ga", 0.8335, 0.0011, 0.0508], ["Ga", 0.6678, 0.1678, 0.05], ["Ga", 0.833, 0.4989, 0.0503], ["Ga", 0.0007, 0.8332, 0.0506], ["Ga", 0.999, 0.333, 0.0503], ["N", 0.0, 0.5, 0.0631], ["N", 0.1667, 0.8333, 0.0631], ["N", 0.0, 0.0, 0.0631], ["N", 0.1667, 0.3333, 0.0631], ["N", 0.3333, 0.6667, 0.0631], ["N", 0.3333, 0.1667, 0.0631], ["N", 0.5, 0.5, 0.0631], ["N", 0.6667, 0.8333, 0.0631], ["N", 0.5, 0.0, 0.0631], ["N", 0.6667, 0.3333, 0.0631], ["N", 0.8333, 0.6667, 0.0631], ["N", 0.8333, 0.1667, 0.0631], ["Ga", 0.0, 0.5, 0.1013], ["Ga", 0.1667, 0.8333, 0.1013], ["Ga", 0.0, 0.0, 0.1013], ["Ga", 0.1667, 0.3333, 0.1013], ["Ga", 0.3333, 0.6667, 0.1013], ["Ga", 0.3333, 0.1667, 0.1013], ["Ga", 0.5, 0.5, 0.1013], ["Ga", 0.6667, 0.8333, 0.1013], ["Ga", 0.5, 0.0, 0.1013], ["Ga", 0.6667, 0.3333, 0.1013], ["Ga", 0.8333, 0.6667, 0.1013], ["Ga", 0.8333, 0.1667, 0.1013], ["N", 0.1667, 0.6667, 0.1137], ["N", 0.3333, 1.0, 0.1137], ["N", 0.1667, 0.1667, 0.1137], ["N", 0.3333, 0.5, 0.1137], ["N", 0.5, 0.8333, 0.1137], ["N", 0.5, 0.3333, 0.1137], ["N", 0.6667, 0.6667, 0.1137], ["N", 0.8333, 1.0, 0.1137], ["N", 0.6667, 0.1667, 0.1137], ["N", 0.8333, 0.5, 0.1137], ["N", 0.0, 0.8333, 0.1137], ["N", 1.0, 0.3333, 0.1137], ["Ga", 0.1667, 0.6667, 0.1519], ["Ga", 0.3333, 1.0, 0.1519], ["Ga", 0.1667, 0.1667, 0.1519], ["Ga", 0.3333, 0.5, 0.1519], ["Ga", 0.5, 0.8333, 0.1519], ["Ga", 0.5, 0.3333, 0.1519], ["Ga", 0.6667, 0.6667, 0.1519], ["Ga", 0.8333, 1.0, 0.1519], ["Ga", 0.6667, 0.1667, 0.1519], ["Ga", 0.8333, 0.5, 0.1519], ["Ga", 0.0, 0.8333, 0.1519], ["Ga", 1.0, 0.3333, 0.1519], ["N", 0.0, 0.5, 0.1644], ["N", 0.1667, 0.8333, 0.1644], ["N", 0.0, 0.0, 0.1644], ["N", 0.1667, 0.3333, 0.1644], ["N", 0.3333, 0.6667, 0.1644], ["N", 0.3333, 0.1667, 0.1644], ["N", 0.5, 0.5, 0.1644], ["N", 0.6667, 0.8333, 0.1644], ["N", 0.5, 0.0, 0.1644], ["N", 0.6667, 0.3333, 0.1644], ["N", 0.8333, 0.6667, 0.1644], ["N", 0.8333, 0.1667, 0.1644], ["Ga", 0.0, 0.5, 0.2025], ["Ga", 0.1667, 0.8333, 0.2025], ["Ga", 0.0, 0.0, 0.2025], ["Ga", 0.1667, 0.3333, 0.2025], ["Ga", 0.3333, 0.6667, 0.2025], ["Ga", 0.3333, 0.1667, 0.2025], ["Ga", 0.5, 0.5, 0.2025], ["Ga", 0.6667, 0.8333, 0.2025], ["Ga", 0.5, 0.0, 0.2025], ["Ga", 0.6667, 0.3333, 0.2025], ["Ga", 0.8333, 0.6667, 0.2025], ["Ga", 0.8333, 0.1667, 0.2025], ["N", 0.1667, 0.6667, 0.215], ["N", 0.3333, 1.0, 0.215], ["N", 0.1667, 0.1667, 0.215], ["N", 0.3333, 0.5, 0.215], ["N", 0.5, 0.8333, 0.215], ["N", 0.5, 0.3333, 0.215], ["N", 0.6667, 0.6667, 0.215], ["N", 0.8333, 1.0, 0.215], ["N", 0.6667, 0.1667, 0.215], ["N", 0.8333, 0.5, 0.215], ["N", 0.0, 0.8333, 0.215], ["N", 1.0, 0.3333, 0.215], ["H", 0.3333, 1.0, 0.2349], ["H", 0.1667, 0.1667, 0.2349], ["H", 0.3333, 0.5, 0.2349], ["H", 0.5, 0.8333, 0.2349], ["H", 0.6667, 0.6667, 0.2349], ["H", 0.6667, 0.1667, 0.2349], ["H", 0.8333, 0.5, 0.2349], ["H", 0.0, 0.8333, 0.2349], ["H", 1.0, 0.3333, 0.2349], ["Zn", 0.8874, 0.1929, 0.6577], ["O", 0.2546, 0.2333, 0.8056], ["N", 0.0465, 0.2507, 0.6862], ["Zn", 0.386, 0.2384, 0.6586], ["Zn", 0.0537, 0.5529, 0.6475], ["Zn", 0.3231, 0.0776, 0.714], ["O", 0.4486, 0.1258, 0.641], ["Zn", 0.8271, 0.5059, 0.947], ["O", 0.6379, 0.7715, 0.6821], ["O", 0.0053, 0.0116, 0.5836], ["N", 0.8299, 0.1651, 0.5857], ["Zn", 0.7184, 0.4243, 0.8108], ["O", 0.0693, 0.8878, 0.6315], ["Y", 0.3085, 0.9702, 0.613], ["Zn", 0.4559, 0.545, 0.7387], ["O", 0.7035, 0.6938, 0.6373], ["Zn", 0.6587, 0.5357, 0.906], ["N", 0.6685, 0.9996, 0.7891], ["Zn", 0.2087, 0.2495, 0.7674], ["Zn", 0.1808, 0.6756, 0.9538], ["O", 0.5121, 0.1802, 0.7903], ["N", 0.8494, 0.5713, 0.9101], ["O", 0.4569, 0.1024, 0.9179], ["Y", 0.3159, 0.0625, 0.8135], ["Zn", 0.3124, 0.494, 0.9472], ["O", 0.1658, 0.8281, 0.5813], ["O", 0.6775, 0.8377, 0.9657], ["Y", 0.936, 0.3638, 0.7048], ["N", 0.7094, 0.7363, 0.9122], ["O", 0.4858, 0.9941, 0.5832], ["Zn", 0.7322, 0.3939, 0.6643], ["Zn", 0.6557, 0.6674, 0.9489], ["O", 0.3429, 0.4318, 0.8589], ["Zn", 0.8355, 0.5071, 0.5997], ["Zn", 0.1332, 0.1898, 0.7097], ["O", 0.2358, 0.8838, 0.7261], ["N", 0.1756, 0.8426, 0.9607], ["O", 0.7746, 0.3029, 0.8274], ["Zn", 0.9899, 0.3264, 0.6001], ["N", 0.5791, 0.4649, 0.8215], ["O", 0.7563, 0.9002, 0.7382], ["Zn", 0.3399, 0.005, 0.9476], ["Zn", 0.1497, 0.9325, 0.7549], ["Zn", 0.3382, 0.502, 0.5951], ["N", 0.3471, 0.671, 0.9612], ["O", 0.6749, 0.8374, 0.5839], ["O", 0.558, 0.4072, 0.6713], ["O", 0.6361, 0.9571, 0.9208], ["Zn", 0.9458, 0.9744, 0.7398], ["Zn", 0.3909, 0.8458, 0.8559], ["Zn", 0.9414, 0.7245, 0.7839], ["Zn", 0.5923, 0.2143, 0.7567], ["Zn", 0.3754, 0.7184, 0.6433], ["O", 0.4804, 0.3689, 0.9074], ["Zn", 0.578, 0.7874, 0.8986], ["Zn", 0.0004, 0.8221, 0.9546], ["O", 0.9884, 0.8975, 0.8728], ["N", 0.3263, 0.145, 0.586], ["Zn", 0.1637, 0.6617, 0.5954], ["O", 0.5095, 0.22, 0.7229], ["O", 0.0018, 0.502, 0.9624], ["Zn", 0.6854, 0.861, 0.6473], ["O", 0.7822, 0.7566, 0.79], ["O", 0.0221, 0.366, 0.6369], ["O", 0.8389, 0.1569, 0.9617], ["Zn", 0.6369, 0.1517, 0.7073], ["Zn", 0.0386, 0.2638, 0.8938], ["N", 0.3676, 0.899, 0.8241], ["Zn", 0.6727, 0.6599, 0.5991], ["N", 0.3505, 0.5443, 0.6571], ["O", 0.341, 0.6731, 0.5832], ["N", 0.4096, 0.7316, 0.8795], ["O", 0.2414, 0.1239, 0.6867], ["Zn", 0.9007, 0.9931, 0.8544], ["Zn", 0.3346, 0.4051, 0.8972], ["O", 0.9364, 0.7968, 0.6831], ["Zn", 0.3023, 0.5614, 0.7956], ["O", 0.3208, 0.7373, 0.7731], ["O", 0.156, 0.3215, 0.9649], ["Zn", 0.4345, 0.4209, 0.796], ["Y", 0.6663, 0.1647, 0.9352], ["Zn", 0.2202, 0.5591, 0.7499], ["O", 0.0445, 0.5238, 0.7381], ["Zn", 0.1914, 0.2458, 0.8411], ["O", 0.3709, 0.6577, 0.7221], ["Zn", 0.1571, 0.1613, 0.9481], ["N", 0.5372, 0.8961, 0.6355], ["O", 0.2142, 0.2137, 0.6376], ["Y", 0.0197, 0.6918, 0.71], ["Zn", 0.6174, 0.4188, 0.7102], ["Zn", 0.7176, 0.0488, 0.7528], ["O", 0.0543, 0.5054, 0.8715], ["O", 0.6681, 0.3345, 0.5845], ["O", 0.326, 0.172, 0.9627], ["Zn", 0.4088, 0.1668, 0.8899], ["O", 0.9933, 0.9904, 0.9646], ["Zn", 0.1397, 0.0729, 0.8823], ["Zn", 0.181, 0.1777, 0.5994], ["Zn", 0.6601, 0.1593, 0.5931], ["N", 0.6311, 0.5842, 0.7265], ["N", 0.7719, 0.2428, 0.7413], ["O", 0.1379, 0.8753, 0.7914], ["Zn", 0.6645, 0.1453, 0.807], ["Zn", 0.2297, 0.5818, 0.8907], ["O", 0.1643, 0.3384, 0.5841], ["O", 0.491, 0.4974, 0.9623], ["Zn", 0.4844, 0.3219, 0.594], ["Zn", 0.8416, 0.0102, 0.6004], ["Zn", 0.891, 0.7514, 0.8957], ["Zn", 0.1818, 0.3578, 0.6551], ["O", 0.7451, 0.8471, 0.8386], ["Zn", 0.5163, 0.8455, 0.5984], ["N", 0.8394, 0.6686, 0.5847], ["Zn", 0.4593, 0.3481, 0.8482], ["O", 0.873, 0.0266, 0.6399], ["O", 0.5074, 0.0078, 0.9648], ["Zn", 0.7589, 0.9106, 0.8028], ["O", 0.2086, 0.7194, 0.631], ["O", 0.8223, 0.4905, 0.7011], ["N", 0.3142, 0.1547, 0.8585], ["N", 0.1399, 0.1027, 0.743], ["O", 0.4762, 0.6724, 0.8148], ["O", 0.9994, 0.4965, 0.5833], ["N", 0.0127, 0.1957, 0.8566], ["O", 0.5487, 0.9679, 0.7253], ["Y", 0.8346, 0.9833, 0.9359], ["Zn", 0.2832, 0.5859, 0.6886], ["Zn", 0.9169, 0.4579, 0.8976], ["Zn", 0.4223, 0.6259, 0.8501], ["O", 0.866, 0.5292, 0.6388], ["Zn", 0.6632, 0.6644, 0.8229], ["O", 0.868, 0.5275, 0.7868], ["Zn", 0.5075, 0.841, 0.9498], ["O", 0.9498, 0.781, 0.7447], ["Zn", 0.7539, 0.7112, 0.699], ["Y", 0.0542, 0.0251, 0.6592], ["Zn", 0.5373, 0.5693, 0.6595], ["Zn", 0.9983, 0.8366, 0.5958], ["Zn", 0.736, 0.7082, 0.7539], ["O", 0.0996, 0.5745, 0.6857], ["Zn", 0.204, 0.7427, 0.8048], ["Zn", 0.5834, 0.0719, 0.6517], ["O", 0.8246, 0.6688, 0.9651], ["Zn", 0.8885, 0.7145, 0.6455], ["N", 0.5023, 0.4997, 0.5865], ["Zn", 0.5908, 0.8332, 0.7116], ["N", 0.7337, 0.216, 0.6738], ["O", 0.8813, 0.2783, 0.9128], ["N", 0.1952, 0.4304, 0.9144], ["O", 0.1431, 0.5451, 0.8129], ["Y", 0.9908, 0.3813, 0.8377], ["Zn", 0.8776, 0.4183, 0.7599], ["N", 0.3247, 0.4517, 0.7671], ["Zn", 0.485, 0.8541, 0.8008], ["Zn", 0.5008, 0.3313, 0.9472], ["Zn", 0.0087, 0.3413, 0.9451], ["Zn", 0.3702, 0.8349, 0.7396], ["N", 0.6683, 0.336, 0.9602], ["O", 0.0593, 0.1074, 0.9145]]}, "definitions": "The barrier for holes is the channel's valence edge less the insulator's, and that for electrons is the insulator's conduction edge less the channel's. By our own rule, the glass's valence edge passes over one filled level for every 20 anions, which in oxides usually puts it 0.2 to 0.7 eV under the highest, and with nitrogen can put it further. Its conduction edge passes over up to as many empty levels that are spread over fewer than ten atoms.", "run_times": ["r²SCAN and HSE06 on the channel's crystal (4 atoms): 11 s on 16 vCPUs (Intel Xeon).", "melt, quench and vibrations of the glass with PET-MAD, 6 runs (134 atoms): 2,686 to 6,058 s each on 4 vCPUs (AMD EPYC).", "r²SCAN relaxation of the glass in the DFT code, 6 runs (134 atoms): 223 to 582 s each on 16 vCPUs (Intel Xeon).", "levels of the glass in the DFT code, once with HSE06 and twice with dielectric-dependent PBE0, 6 runs (134 atoms): 601 to 1,921 s each on 16 vCPUs (AMD EPYC, Intel Xeon).", "melt and quench of the insulator on the channel with PET-MAD, 10 runs (327 atoms): 1,466 to 2,146 s each on 16 vCPUs (AMD EPYC).", "r²SCAN relaxation of the stack in the DFT code, 10 runs (417 atoms): 477 to 1,390 s each on 16 vCPUs (AMD EPYC, Intel Xeon)."]}